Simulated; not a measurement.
{"formula": "Ga3Bi2", "space_group": "R-3c", "property": "plasma frequency and Fermi velocity", "method": {"name": "r²SCAN+rVV10", "program": "The DFT code and BoltzTraP2 26.3.1", "known_error": "In our tests on 28 metals, its plasma frequencies missed the measured ones by 13% in the median and were mostly too high, most of all in the magnets Fe and FeSn, at 1.7 and 2.6 times the measured."}, "notes": ["BoltzTraP2 interpolated the bands from 13131 irreducible k-points. The sums over the Fermi surface are at 300 K, without spin–orbit coupling. The plasma frequency is Drude's, unscreened. All electrons are taken to have one mean free path λ, which isn't calculated. Correlations that make electrons heavier are left out."], "structure": {"cell": {"a": 7.306, "c": 17.172}, "sites": [["Ga", "18e", 0.2252, 0, 0.25], ["Bi", "12c", 0, 0, 0.1006]], "relaxed_in": "r²SCAN+rVV10", "starting_structure": "a calculated one from the Alexandria database"}, "values": {"plasma_frequency_eV": 4.91, "rms_fermi_velocity_1e5_m_per_s": 8.15, "resistivity_times_mean_free_path_1e-16_ohm_m2": 18.0, "lowest_plasma_frequency_eV": 4.51, "highest_plasma_frequency_eV": 5.62, "resistivity_times_mean_free_path_along_best_axis_1e-16_ohm_m2": 14.1, "resistivity_times_mean_free_path_along_worst_axis_1e-16_ohm_m2": 20.8}, "ground_state": {"method": "r²SCAN+rVV10", "program": "dft", "energy_above_hull_meV_per_atom": 178, "magnetic_order": "none"}, "notes_on_the_results": {"notes": ["The plasma frequency is 4.51 eV in the ab plane and 5.62 along c, with a root mean square of 4.91. On their own k-mesh, these sums have 0.37 states per eV and atom at the Fermi level.", "The resistivity times λ is 20.8 × 10⁻¹⁶ Ω m² in the ab plane and 14.1 along c, with a harmonic mean of 18.0."]}, "run_times": {"this_property": ["r²SCAN+rVV10 single point with band energies, 19 runs (10 atoms, 6×6×6 k-mesh): from 7 s (bands at 44 k-points) to 2.4 min (bands at 2,189 k-points) on 16 vCPUs (Intel Xeon), summing to 18 min.", "BoltzTraP2, band interpolation and Boltzmann transport, 5 runs (10 atoms): from 5 s (5 bands, 44 irreducible k-points) to 23 s (6 bands, 1,652 irreducible k-points) on 4 vCPUs (AMD EPYC), summing to 53 s.", "BoltzTraP2, band interpolation and Boltzmann transport, 2 runs (10 atoms, 6 bands): 78 s (4,579 irreducible k-points) and 14 min (13,131 irreducible k-points) on 32 vCPUs.", "Together these used 13 vCPU-hours."]}}